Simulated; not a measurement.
{"formula": "BaAg2ZrF8", "space_group": "P2/m", "property": "electric field gradients and quadrupole couplings", "method": {"name": "r²SCAN", "program": "dft", "known_error": "In our tests on 74 crystals, 83 quadrupole couplings of various elements lay typically 10% from the measured ones, and within 25% four times in five, though small ones can be far off."}, "notes": ["The gradients are for atoms at rest. Vzz is the tensor's principal value of largest size. A coupling is the size of eQVzz/h, for the isotope's tabulated quadrupole moment Q (Stone, IAEA, INDC(NDS)-0833, 2021). A site's number counts its element's sites in the structure's order.", "The remaining notes are on the crystal's structure and ground state.", "r²SCAN puts Cu's and Ag's filled d levels too high, so such a compound's gap is typically 1 to 2 eV too narrow, and can close."], "structure": {"cell": {"a": 4.416, "b": 7.892, "c": 5.602, "beta": 95.54}, "sites": [["Ag", "2i", 0, 0.247, 0], ["Ba", "1g", 0.5, 0, 0.5], ["Zr", "1h", 0.5, 0.5, 0.5], ["F", "2m", 0.0205, 0, 0.7549], ["F", "2n", 0.1058, 0.5, 0.284], ["F", "4o", 0.399, 0.3045, 0.7149]], "relaxed_in": "r²SCAN", "starting_structure": "a calculated one from the Alexandria database"}, "values": {"sites": {"Ag": {"Vzz_1e21_V_per_m2": 9.85, "asymmetry": 0.16}, "Ba": {"Vzz_1e21_V_per_m2": -14.8, "asymmetry": 0.29, "Vzz_axis": "along a", "isotope": "137Ba", "quadrupole_coupling_size_MHz": 84.5, "highest_NQR_line_MHz": 42.8}, "Zr": {"Vzz_1e21_V_per_m2": 12.6, "asymmetry": 0.08, "isotope": "91Zr", "quadrupole_coupling_size_MHz": 53.8, "highest_NQR_line_MHz": 16.1}, "F1": {"Vzz_1e21_V_per_m2": 3.26, "asymmetry": 0.27}, "F2": {"Vzz_1e21_V_per_m2": 2.44, "asymmetry": 0.71}, "F3": {"Vzz_1e21_V_per_m2": 2.99, "asymmetry": 0.49}}}, "ground_state": {"method": "r²SCAN", "program": "dft", "energy_above_hull_meV_per_atom": 98, "magnetic_order": "none"}, "run_times": {"this_property": ["r²SCAN single point with electric field gradients (12 atoms, 216 k-points): 18 s on 4 vCPUs (AMD EPYC)."]}}